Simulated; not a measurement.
{"formula": "La6TaO12", "space_group": "R-3", "property": "a calculation that gave no result", "of": {"calculation": "the phonons' Boltzmann equation", "settings": {"functional": "r2SCAN", "temperature": 300, "grain": 100}}, "method": {"name": "the phonons' Boltzmann equation, for the crystal as relaxed in r²SCAN", "program": "dft"}, "notes": ["The remaining notes are on the crystal's structure and ground state.", "Without a U, r²SCAN can turn an insulating oxide or halide with moments into a metal.", "r²SCAN can give a metal moments that are too large, or that the real one lacks, and can choose the wrong order."], "structure": {"cell": {"a": 10.33, "c": 9.916}, "sites": [["La", "18f", 0.0526, 0.2602, 0.6536], ["Ta", "3a", 0, 0, 0], ["O", "18f", 0.0391, 0.2275, 0.404], ["O", "18f", 0.0407, 0.1833, 0.8934]], "relaxed_in": "r²SCAN", "starting_structure": "a calculated one from the Alexandria database"}, "ground_state": {"method": "r²SCAN", "program": "dft", "energy_above_hull_meV_per_atom": 50, "magnetic_order": "ferromagnetic"}, "notes_on_the_results": {"notes": ["The conductivity isn't settled, since in 2 of the first 2 pairs of displaced supercells the electrons settled with other magnetic moments than the crystal's at rest. The supercells have other k-points and another smearing than the ground state, which can change a metal's moments too.", "The remaining notes are on the crystal's structure and ground state.", "The ground state's Fermi level lies less than 0.1 eV below a gap of about 4.3 eV, with 1 hole between them for every 19 atoms."]}, "run_times": {"this_calculation": ["Drawing of randomly displaced supercells: 3 s on 4 vCPUs (AMD EPYC).", "r²SCAN single point, 4 runs (spin-polarised): from 82 s (57 atoms, 3×3×3 k-mesh) to 2.0 min (95 atoms, 12 k-points) on 16 vCPUs (AMD EPYC), summing to 7.2 min.", "Together these used 1.9 vCPU-hours."]}}